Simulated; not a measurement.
{"material": "amorphous SiO₂/largely crystalline HfO₂ with an oxide layer of 50% Al and 50% Dy, at 3.6×10¹⁴ cations/cm²", "family": "thinner and thicker dipole layers between amorphous silica and largely crystalline hafnia", "design": {"dopant": "Al", "codopant": "Dy", "share": 50, "cations": 4}, "added_cations_1e14_per_cm2": {"Al": 1.81, "Dy": 1.81}, "method": "Learned potentials made this structure. NEP89 quenched the two films, and PET-MAD relaxed them, and then, with every mass set to 25 u, melted the middle of the stack at 5000 K, held it at 3200 K for 4.5 ps, cooled it to 1400 K in 9 ps and then to 100 K, and relaxed it. r²SCAN in our DFT code at 500 eV (PAW, Γ point, dipole correction) then relaxed it for up to 12 steps, towards 0.12 eV/Å. Atoms tagged 0 stayed where the potentials put them, and those tagged 2 moved as one body. The undoped stacks' and crystalline oxides' values were calculated beforehand in our DFT code, with the same PAW files. A threshold shift is the vacuum step of a blank, which is the same stack with a layer of HfO₂, less this stack's. The learned potential is poor for open 4f shells, so it melted Y in place of Dy, and only the DFT relaxation tells the two apart. There Dy is trivalent, with its 4f electrons held in the core, so their levels are left out of the gap. The blank's layer has as many cations as this one. What HSE06 adds to the blank is taken from a blank with eight. No cell was tested for whether bonds still join the silica to the hafnia.", "check_against_measurements": "At this dose the method failed its check. With La, Al and Y, mean shifts from the blank were 0.165 V off, where predicting no shift gives 0.166, though the three came out in the measured order. From the stack with no layer, which wasn't the check's zero, they were 0.05 V off. The measured values were interpolated or scaled from other doses, and the other elements and quantities are unchecked at this one. Measured with Al alone, in other stacks: +40 mV for each 10¹⁴/cm² (Suarez-Segovia et al., IEEE Electron Device Letters), and +0.12 V for 0.56 nm of its oxide (Zheng et al., IEEE Transactions on Electron Devices, 2022). Measured with Dy alone, in other stacks: about −0.25 V from a 1 nm cap, of which an unknown share reached the interface (Van Elshocht et al., Journal of Vacuum Science and Technology B 27, 209, 2009).", "limits": "There is no silicon channel, gate metal or fixed charge, and the layer was put at the interface by hand. The potentials have no explicit long-range electrostatics. PET-MAD's energies favour large dipoles more than r²SCAN's do, so it probably exaggerates differences between layers. The slab's free faces can set its gap. The melt's height is fixed by an assumed volume for each oxide, which the added thickness mostly repeats.", "note": "This is one small glass. Its step scatters from glass to glass by 0.6 to 1.2 V, depending on the layer, so only the mean of many is a prediction. A state's shares are as our DFT code divides it among the atoms, and another division would give other shares.", "caution": "Some of these results are doubtful; see the notes after them.", "zero_of_the_shifts": "The blank only adds HfO₂ to HfO₂, which should shift nothing, yet its vacuum step lies 0.21 ± 0.05 V from that of the stack with no layer, for an unknown cause. So the zero of these shifts is unsure by about that much, and those from the blank were mostly more negative than the measured ones. This layer's mean shift is negative from the blank and positive from the stack with no layer, so the calculation doesn't show which way it moves a threshold.", "threshold_shift_of_all_cells_V": {"mean": -0.112, "standard_error": 0.088, "cells": 124, "mean_from_the_stack_with_no_layer": 0.103}, "r2SCAN": {"vacuum_step_hafnia_less_silica_eV": -1.035, "slab_gap_eV": 4.345, "highest_filled_state_shares": {"Si": 0.0, "O": 0.96, "Hf": 0.04, "Dy": 0.0, "Al": 0.0}, "lowest_empty_state_shares": {"Si": 0.02, "O": 0.51, "Hf": 0.4, "Dy": 0.05, "Al": 0.02}, "threshold_shift_V": -0.786, "largest_force_left_eV_per_angstrom": 0.084, "dopants": {"Al": {"effective_coordination_number": 3.91, "oxygen_bond_angstrom": 1.772, "share_of_its_oxygens_on_Si": 0.14, "share_of_its_oxygens_on_Hf": 0.71}, "Dy": {"effective_coordination_number": 4.35, "oxygen_bond_angstrom": 2.206, "share_of_its_oxygens_on_Si": 0.56, "share_of_its_oxygens_on_Hf": 0.56}}, "Si_O_Si_bridges": 41, "oxygens_on_one_Si": 14, "O_O_bonds": 0}, "structure_from_the_learned_potentials": {"cell_angstrom": [10.5, 10.5, 28.0], "elements": "Si Si Si O O O O O Si O O O O O O O O O Si O Si O O O Si O O O O O Si O Si O O Si Si O Si Si Si O O O Si O O O Si O O Si O Si Si O O O O O O O O Si O O O Si Si O Si Si Hf O O Hf Hf O Hf O O O O O O Hf O Hf O Hf Hf O O Hf Hf O O O O Hf O O Hf O O O O Hf Hf Hf O Hf O O O O O Hf O O O O O Hf O Hf Hf O Hf O O O Hf O Hf O O O O O Hf O O O Dy O Dy O Al O Al O O O", "tags": "1010001100100101101101001010101101011000111101100110110100011001010110001221222122211212222212121222111211211122111121211121212211112222212111211111111111", "positions_angstrom": [[4.831, 5.368, 12.102], [5.356, 6.507, 6.04], [5.611, 1.458, 9.293], [4.18, 5.397, 5.879], [1.628, 4.806, 5.808], [1.114, 8.47, 7.974], [6.018, 6.225, 12.756], [7.034, 1.558, 12.298], [8.049, 5.33, 6.252], [6.78, 2.412, 8.705], [8.994, 10.162, 12.384], [6.089, 2.103, 6.188], [2.906, 4.525, 8.103], [1.005, 3.267, 14.307], [0.042, 10.028, 6.176], [6.51, 9.422, 12.021], [3.475, 5.65, 12.964], [6.75, 5.894, 5.447], [3.031, 5.569, 9.401], [6.198, 0.011, 9.692], [1.043, 8.726, 6.382], [5.604, 7.98, 9.91], [2.514, 9.02, 5.823], [9.442, 9.755, 8.508], [0.795, 1.743, 9.638], [4.476, 9.098, 7.726], [5.526, 3.867, 12.424], [7.927, 3.803, 6.76], [1.054, 10.493, 12.67], [8.487, 1.21, 6.957], [0.391, 4.603, 10.489], [2.12, 1.145, 10.36], [0.017, 8.71, 9.132], [0.243, 4.313, 12.04], [3.513, 2.834, 6.166], [10.359, 10.436, 11.552], [7.452, 0.026, 12.726], [0.571, 7.324, 5.722], [4.574, 1.642, 6.54], [4.758, 7.742, 8.56], [5.589, 2.3, 12.151], [10.089, 1.237, 10.645], [4.963, 2.06, 10.66], [2.839, 7.394, 15.002], [0.358, 5.767, 6.161], [0.888, 3.323, 9.676], [0.445, 9.238, 10.601], [5.62, 6.753, 7.623], [9.351, 6.058, 8.686], [1.61, 5.664, 10.201], [9.398, 4.986, 9.9], [4.083, 9.208, 6.146], [4.246, 5.312, 10.526], [0.182, 4.515, 13.653], [9.804, 0.37, 7.38], [9.624, 7.427, 9.459], [4.896, 7.964, 5.421], [0.142, 5.61, 7.781], [4.504, 1.344, 8.144], [7.208, 10.361, 14.325], [5.361, 3.654, 17.737], [0.369, 1.413, 8.084], [4.37, 0.25, 5.722], [6.284, 2.827, 16.69], [9.456, 5.36, 5.425], [1.067, 5.904, 13.967], [3.315, 7.041, 8.727], [2.674, 5.895, 14.354], [5.598, 9.381, 10.695], [8.207, 6.273, 7.572], [3.06, 4.377, 6.48], [7.349, 2.369, 7.169], [6.263, 7.628, 17.36], [9.829, 5.268, 22.523], [6.333, 8.075, 22.578], [8.071, 10.258, 18.465], [1.083, 9.226, 22.147], [9.831, 0.018, 22.524], [8.08, 3.976, 22.152], [6.462, 1.078, 18.989], [1.081, 7.757, 20.757], [1.08, 5.232, 20.565], [2.83, 5.269, 22.518], [4.537, 6.589, 17.081], [9.776, 1.157, 18.976], [2.831, 1.393, 21.048], [9.816, 8.907, 15.268], [8.083, 9.226, 22.152], [6.328, 2.826, 22.579], [6.33, 1.39, 21.054], [1.081, 3.977, 22.146], [8.079, 2.505, 20.765], [9.622, 6.419, 18.825], [2.832, 6.643, 21.048], [8.115, 5.151, 18.416], [4.59, 10.482, 20.566], [3.289, 1.591, 15.667], [2.832, 8.079, 22.574], [4.586, 5.233, 20.567], [4.582, 3.976, 22.149], [9.742, 3.906, 18.891], [6.369, 6.251, 18.93], [3.018, 0.475, 12.039], [8.082, 7.756, 20.762], [6.228, 9.06, 18.782], [7.481, 6.118, 16.608], [8.08, 5.229, 20.568], [2.866, 7.802, 17.186], [1.31, 0.057, 18.372], [2.061, 3.145, 16.032], [4.584, 7.757, 20.76], [9.829, 1.39, 21.051], [2.989, 1.169, 18.907], [0.972, 1.548, 17.02], [3.273, 9.936, 13.851], [2.579, 4.057, 17.994], [8.08, 10.48, 20.569], [4.609, 0.391, 15.081], [6.33, 5.267, 22.526], [8.634, 0.799, 16.68], [2.705, 6.466, 18.892], [9.988, 9.264, 18.281], [1.08, 10.482, 20.564], [9.704, 2.48, 17.436], [9.834, 8.078, 22.575], [4.731, 0.048, 18.431], [4.585, 9.226, 22.149], [1.079, 2.505, 20.757], [0.852, 5.237, 18.36], [0.317, 4.099, 16.718], [5.741, 1.258, 16.644], [1.501, 9.326, 16.536], [6.332, 6.64, 21.052], [4.582, 2.507, 20.759], [9.83, 6.641, 21.05], [6.332, 0.016, 22.527], [2.832, 0.019, 22.517], [0.959, 6.9, 17.056], [2.829, 2.829, 22.572], [4.626, 9.344, 16.55], [4.256, 5.068, 18.456], [7.692, 8.942, 16.792], [9.832, 2.828, 22.576], [2.972, 9.208, 18.592], [1.406, 8.947, 14.342], [3.085, 4.769, 15.414], [7.141, 5.154, 14.413], [7.78, 3.3, 17.311], [10.427, 8.337, 16.878], [4.546, 1.466, 13.094], [8.405, 9.949, 15.557], [9.156, 4.724, 14.083], [6.264, 3.38, 15.188], [4.062, 9.678, 11.091]]}, "structure_after_r2SCAN": {"cell_angstrom": [10.5, 10.5, 28.0], "elements": "Si Si Si O O O O O Si O O O O O O O O O Si O Si O O O Si O O O O O Si O Si O O Si Si O Si Si Si O O O Si O O O Si O O Si O Si Si O O O O O O O O Si O O O Si Si O Si Si Hf O O Hf Hf O Hf O O O O O O Hf O Hf O Hf Hf O O Hf Hf O O O O Hf O O Hf O O O O Hf Hf Hf O Hf O O O O O Hf O O O O O Hf O Hf Hf O Hf O O O Hf O Hf O O O O O Hf O O O Dy O Dy O Al O Al O O O", "tags": "1010001100100101101101001010101101011000111101100110110100011001010110001221222122211212222212121222111211211122111121211121212211112222212111211111111111", "positions_angstrom": [[4.708, 5.391, 12.078], [5.356, 6.507, 6.04], [5.608, 1.466, 9.287], [4.18, 5.397, 5.879], [1.628, 4.806, 5.808], [1.114, 8.47, 7.974], [5.874, 6.284, 12.713], [6.956, 1.61, 12.219], [8.049, 5.33, 6.252], [6.78, 2.412, 8.705], [8.919, 10.245, 12.342], [6.089, 2.103, 6.188], [2.906, 4.525, 8.103], [0.828, 3.187, 14.261], [0.042, 10.028, 6.176], [6.48, 9.428, 11.971], [3.333, 5.647, 12.909], [6.75, 5.894, 5.447], [2.988, 5.577, 9.387], [6.198, 0.018, 9.669], [1.043, 8.726, 6.382], [5.604, 7.972, 9.904], [2.514, 9.02, 5.823], [9.442, 9.755, 8.508], [0.777, 1.779, 9.612], [4.476, 9.098, 7.726], [5.417, 3.902, 12.383], [7.927, 3.803, 6.76], [0.97, 10.6, 12.626], [8.487, 1.21, 6.957], [0.365, 4.59, 10.455], [2.096, 1.164, 10.306], [0.017, 8.71, 9.132], [0.195, 4.195, 11.977], [3.513, 2.834, 6.166], [10.287, 10.506, 11.51], [7.364, 0.084, 12.658], [0.571, 7.324, 5.722], [4.574, 1.642, 6.54], [4.758, 7.742, 8.56], [5.506, 2.342, 12.113], [10.045, 1.3, 10.593], [4.91, 2.081, 10.617], [2.596, 7.415, 14.879], [0.358, 5.767, 6.161], [0.894, 3.354, 9.599], [0.404, 9.278, 10.602], [5.62, 6.753, 7.623], [9.351, 6.058, 8.686], [1.566, 5.68, 10.188], [9.37, 4.976, 9.881], [4.083, 9.208, 6.146], [4.186, 5.308, 10.5], [0.034, 4.432, 13.577], [9.804, 0.37, 7.38], [9.638, 7.422, 9.463], [4.896, 7.964, 5.421], [0.142, 5.61, 7.781], [4.504, 1.344, 8.144], [7.032, 10.438, 14.234], [5.093, 3.727, 17.549], [0.369, 1.413, 8.084], [4.37, 0.25, 5.722], [6.057, 2.904, 16.535], [9.456, 5.36, 5.425], [0.888, 5.831, 13.867], [3.315, 7.041, 8.727], [2.48, 5.893, 14.27], [5.57, 9.389, 10.654], [8.207, 6.273, 7.572], [3.06, 4.377, 6.48], [7.349, 2.369, 7.169], [5.992, 7.726, 17.225], [9.545, 5.355, 22.373], [6.048, 8.162, 22.429], [7.799, 10.36, 18.325], [0.798, 9.313, 21.998], [9.547, 0.105, 22.374], [7.796, 4.063, 22.002], [6.176, 1.168, 18.843], [0.797, 7.843, 20.607], [0.795, 5.319, 20.415], [2.546, 5.356, 22.369], [4.283, 6.656, 16.947], [9.478, 1.246, 18.835], [2.547, 1.48, 20.899], [9.582, 8.935, 15.139], [7.799, 9.312, 22.002], [6.044, 2.913, 22.43], [6.046, 1.476, 20.904], [0.796, 4.063, 21.997], [7.794, 2.592, 20.616], [9.349, 6.507, 18.665], [2.548, 6.73, 20.899], [7.85, 5.24, 18.28], [4.305, 10.569, 20.416], [3.087, 1.562, 15.586], [2.548, 8.166, 22.424], [4.302, 5.32, 20.417], [4.297, 4.063, 22.0], [9.482, 3.998, 18.741], [6.095, 6.334, 18.782], [2.963, 0.471, 11.979], [7.797, 7.842, 20.613], [5.972, 9.135, 18.658], [7.232, 6.204, 16.469], [7.796, 5.316, 20.419], [2.617, 7.853, 17.062], [1.046, 0.105, 18.24], [1.882, 3.139, 15.978], [4.299, 7.844, 20.611], [9.544, 1.477, 20.902], [2.725, 1.239, 18.755], [0.72, 1.598, 16.914], [3.145, 9.924, 13.752], [2.324, 4.103, 17.916], [7.796, 10.567, 20.42], [4.447, 0.403, 14.99], [6.046, 5.353, 22.376], [8.416, 0.883, 16.533], [2.446, 6.532, 18.744], [9.734, 9.346, 18.128], [0.795, 10.569, 20.415], [9.458, 2.562, 17.294], [9.55, 8.165, 22.425], [4.457, 0.118, 18.306], [4.3, 9.313, 22.0], [0.794, 2.592, 20.608], [0.596, 5.297, 18.213], [0.112, 4.15, 16.583], [5.561, 1.325, 16.486], [1.256, 9.383, 16.404], [6.048, 6.727, 20.903], [4.297, 2.594, 20.61], [9.546, 6.728, 20.901], [6.047, 0.103, 22.378], [2.548, 0.106, 22.368], [0.706, 6.96, 16.916], [2.545, 2.916, 22.423], [4.415, 9.365, 16.448], [4.005, 5.136, 18.311], [7.446, 9.026, 16.669], [9.547, 2.915, 22.427], [2.705, 9.269, 18.459], [1.208, 9.008, 14.243], [2.885, 4.787, 15.354], [7.016, 5.232, 14.33], [7.53, 3.377, 17.187], [10.169, 8.381, 16.752], [4.459, 1.488, 13.039], [8.208, 10.009, 15.453], [8.994, 4.639, 13.956], [6.088, 3.452, 15.034], [4.031, 9.693, 11.022]]}, "notes_on_the_results": {"known_limit": "Where our DFT code holds a lanthanide's 4f shell in the core, it uses pslibrary's PAW files with an added f projector. That projector was set by agreement with VASP, so a repeat in VASP isn't wholly independent. "}, "run_times": ["melt and quench of 2 cells with the learned potential PET-MAD, 64 runs (154 atoms): 1,965 to 4,939 s each on 4 vCPUs (AMD EPYC, Intel Xeon).", "r²SCAN relaxation in our DFT code, 126 runs (154 atoms): 100 to 594 s each on 16 vCPUs (AMD EPYC, Intel Xeon).", "HSE06 single point in our DFT code, 4 runs (154 atoms): 413 to 609 s each on 16 vCPUs (AMD EPYC)."]}